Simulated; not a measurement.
{"formula": "Mo3Te2Se7Br10", "space_group": "P-1", "property": "relaxed structure and formation energy", "method": {"name": "r²SCAN+rVV10", "program": "dft", "known_error": "On crystals of molecules or chains in our tests, it missed measured formation enthalpies by 0.07 eV per atom and volumes by 3% on average. Its competing phases and elements may have used any of our builds. Put on one zero, their energies agreed within 0.13 meV per atom in nine of ten, but about one magnetic run in fifty ended in another state."}, "notes": ["The values with spin–orbit coupling rest on a further run, with no atom moved. All the others leave it out.", "The hull is built from a list of measured and predicted phases of these elements, in the same method. Most of those were relaxed by a learned potential and then loosely by DFT, which in a few left the potential's cell as it was.", "In our tests the cohesive energies of 22 transition metals missed by 0.4 eV per atom on average, and a compound carries its elements' errors in proportion.", "A label such as Mo1 counts that element's sites, in the structure's order.", "Our list of phases has no other structure of this formula, so none was compared.", "The gap in r²SCAN+rVV10 is typically 20 to 30% too narrow, by our tests."], "values": {"formation_energy_eV_per_atom": -0.52, "energy_above_hull_meV_per_atom": 1, "cohesive_energy_eV_per_atom": 3.1, "band_gap_eV": 1.74, "gap_is_direct": false, "least_direct_gap_eV": 1.79, "density_g_per_cm3": 4.61, "volume_Å3_per_atom": 31.01, "magnetic_order": "none", "formation_energy_with_spin_orbit_eV_per_atom": -0.515, "band_gap_with_spin_orbit_eV": 1.7, "least_direct_gap_with_spin_orbit_eV": 1.76, "dimensions_of_bonding": 1, "is_polar": false, "nearest_neighbours_Å": {"Se–Se": 2.31, "Mo–Se": 2.46, "Te–Br": 2.5, "Mo–Br": 2.63}, "neighbours": {"Mo1 and Mo2": "5 Se at 2.48 to 2.63 Å, 2 Br at 2.63 to 2.70 Å and 2 Mo at 2.73 to 2.74 Å", "Mo3": "5 Se at 2.46 to 2.64 Å, 1 Br at 2.68 Å, 2 Mo at 2.73 and 2.74 Å and 1 Te at 2.81 Å", "Te1": "3 Br (1 at 2.50, 1 at 2.57 and 1 at 2.89 Å) and 1 Mo at 2.81 Å", "Te2": "6 Br (3 at 2.57 to 2.58 and 3 at 2.90 to 2.96 Å)", "Se1": "3 Mo (1 at 2.46 and 2 at 2.48 Å)", "Se2, Se4, Se5, Se6 and Se7": "1 Se at 2.31 to 2.32 Å and 2 Mo at 2.53 to 2.64 Å", "Se3": "1 Se at 2.32 Å, 2 Mo at 2.53 and 2.54 Å and 1 Br at 3.03 Å", "Br1 and Br2": "2 Mo at 2.63 to 2.70 Å (102 to 103° apart)", "Br3, Br4, Br5, Br6 and Br7": "1 Te at 2.50 to 2.58 Å", "Br8": "1 Te at 2.90 Å and 1 Se at 3.03 Å (Te–Br–Se 141°)", "Br9": "1 Mo at 2.68 Å and 1 Te at 2.89 Å (Mo–Br–Te 61°)", "Br10": "2 Te at 2.93 and 2.96 Å (95° apart)"}, "lowest_mixture_of_other_formulas": [{"formula": "TeBr4", "space_group": "I4_1/amd", "share_of_atoms": 0.455, "formation_energy_eV_per_atom": -0.402, "structure_is_by_analogy": true}, {"formula": "MoSe2", "space_group": "R3m", "share_of_atoms": 0.253, "formation_energy_eV_per_atom": -0.754, "structure_is_from": "the Materials Project"}, {"formula": "MoSe4Br", "space_group": "P-1", "share_of_atoms": 0.195, "formation_energy_eV_per_atom": -0.441, "structure_is_by_analogy": true}, {"formula": "MoSeBr3", "space_group": "P2/c", "share_of_atoms": 0.097, "formation_energy_eV_per_atom": -0.629, "structure_is_from": "OQMD"}], "energy_above_that_mixture_meV_per_atom": 1}, "measured": ["Measured at 295 K: a = 10.164 Å, b = 11.042 Å, c = 12.520 Å, α = 85.46°, β = 85.53° and γ = 76.41° (Sokolov et al., Inorganic Chemistry, 2007; COD 4308081). The relaxed volume is 0.4% larger. In the measured cell, the relaxed fractional coordinates put every atom within 0.09 Å of its measured place.", "Measured: volume 30.88 Å³/atom (295 K, diffraction)."], "structure": {"cell": {"a": 10.229, "b": 11.048, "c": 12.512, "alpha": 86.24, "beta": 85.34, "gamma": 75.78}, "sites": [["Mo", "2i", 0.1058, 0.0069, 0.1336], ["Mo", "2i", 0.1061, 0.0087, 0.352], ["Mo", "2i", 0.2974, 0.0947, 0.2231], ["Te", "2i", 0.3444, 0.3354, 0.2142], ["Te", "2i", 0.3675, 0.453, 0.633], ["Se", "2i", 0.0556, 0.2014, 0.2341], ["Se", "2i", 0.0908, 0.0462, 0.7408], ["Se", "2i", 0.118, 0.8116, 0.2551], ["Se", "2i", 0.2756, 0.1118, 0.0164], ["Se", "2i", 0.2752, 0.1176, 0.4329], ["Se", "2i", 0.3591, 0.9161, 0.096], ["Se", "2i", 0.3598, 0.9213, 0.3653], ["Br", "2i", 0.0859, 0.8514, 0.9818], ["Br", "2i", 0.0878, 0.8542, 0.5252], ["Br", "2i", 0.1133, 0.4935, 0.2071], ["Br", "2i", 0.1699, 0.5152, 0.5098], ["Br", "2i", 0.2599, 0.5889, 0.7908], ["Br", "2i", 0.2774, 0.2626, 0.7062], ["Br", "2i", 0.4072, 0.3766, 0.0201], ["Br", "2i", 0.4073, 0.6586, 0.2368], ["Br", "2i", 0.4438, 0.8919, 0.7886], ["Br", "2i", 0.4685, 0.6723, 0.5489]], "relaxed_in": "r²SCAN+rVV10", "before_relaxation": {"source": "a measured one from the Crystallography Open Database", "space_group": "P-1", "cell": {"a": 10.164, "b": 11.042, "c": 12.52, "alpha": 85.46, "beta": 85.53, "gamma": 76.41}, "sites": [["Mo", "2i", 0.1053, 0.0061, 0.1326], ["Mo", "2i", 0.1056, 0.0075, 0.3532], ["Mo", "2i", 0.3005, 0.0943, 0.223], ["Te", "2i", 0.3471, 0.336, 0.2112], ["Te", "2i", 0.3658, 0.4539, 0.6333], ["Se", "2i", 0.0579, 0.199, 0.2318], ["Se", "2i", 0.0916, 0.0471, 0.7406], ["Se", "2i", 0.1161, 0.8117, 0.257], ["Se", "2i", 0.2773, 0.1117, 0.017], ["Se", "2i", 0.2778, 0.1157, 0.431], ["Se", "2i", 0.3585, 0.9169, 0.0981], ["Se", "2i", 0.3594, 0.92, 0.3665], ["Br", "2i", 0.0852, 0.8516, 0.9832], ["Br", "2i", 0.0863, 0.8548, 0.5274], ["Br", "2i", 0.1206, 0.489, 0.2053], ["Br", "2i", 0.1684, 0.5199, 0.5129], ["Br", "2i", 0.2572, 0.5858, 0.7876], ["Br", "2i", 0.2764, 0.2646, 0.7045], ["Br", "2i", 0.4074, 0.3756, 0.0186], ["Br", "2i", 0.4077, 0.6589, 0.2383], ["Br", "2i", 0.4404, 0.8966, 0.7897], ["Br", "2i", 0.476, 0.6713, 0.5495]]}}, "notes_on_the_results": {"notes": ["DFT reaches this structure both by itself and after a learned potential has taken the relaxation's first steps. No distortion of lower symmetry was looked for, except any that an order of spins or orbitals brings, so the crystal may be unstable against one.", "Through their 5 Se and 2 Br, Mo1 and Mo2 each share faces with 2 Mo, and an edge with 1 Mo. Through its 5 Se and 1 Br, Mo3 shares faces with 2 Mo, and a corner with 1 Te. Through its 3 Br, Te1 shares a corner with 1 Mo. Through its 6 Br, Te2 shares an edge with 1 Te.", "The strongest bonds, judged by their lengths, form chains and separate Te₂Br₁₀ groups, and the shortest contact between those is Se–Br at 3.03 Å.", "The formation energy is relative to bcc Mo, trigonal Te, trigonal Se and solid Br₂.", "The relaxed crystal is itself among the listed phases, one from the Materials Project, and the Materials Project or the COD lists a sample in its space group.", "No moments survive from a start with parallel spins.", "The band gap is indirect, from the zone-boundary point k = (0, 0, 0.5) to a point near k = (0.28, 0.47, 0.47). At their nearest, the two edges' k-points lie 0.29 Å⁻¹ apart. The least direct gap lies at a point near k = (0.08, −0.42, 0.44). Here k is in the reciprocal axes of the conventional cell."]}, "run_times": {"relaxation_and_ground_state": ["The learned potential PET-MAD, first guess at the structure, which DFT may not use (44 atoms): 25 s on 4 vCPUs (AMD EPYC).", "r²SCAN+rVV10 single point, 3 runs (44 atoms, 8 k-points): from 21 s to 37 s (spin-polarised) on 16 vCPUs (Intel Xeon), summing to 92 s.", "r²SCAN+rVV10 relaxation, 3 runs (44 atoms): from 31 s (8 k-points, 7 steps) to 2.0 min (32 k-points, 2 steps) on 16 vCPUs, summing to 3.3 min.", "r²SCAN+rVV10 single point with band energies, 3 runs (44 atoms, 8 k-points): from 45 s (bands at 45 k-points) to 67 s (bands at 59 k-points) on 16 vCPUs, summing to 2.8 min.", "r²SCAN+rVV10+SOC single point with band energies (44 atoms, 8 k-points, bands at 14 k-points): 1.9 min on 16 vCPUs (Intel Xeon).", "Together these used 2.6 vCPU-hours."]}}